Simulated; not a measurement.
{"formula": "MnFeRu2", "space_group": "Imm2", "property": "Mössbauer parameters", "of": {"nucleus": "99Ru"}, "method": {"name": "r²SCAN", "program": "dft", "known_error": "In our tests its isomer shifts missed 11 measured ones by 0.06 mm/s on average, of a range of 1.9."}, "notes": ["The parameters are for atoms at rest. Velocities are for the γ ray of 89.4 keV. The coupling is eQVzz, for the excited level's tabulated quadrupole moment Q of +231 mb (Stone, IAEA, INDC(NDS)-0833, 2021). A site's number counts its element's sites in the structure's order.", "The hyperfine field rests on the calculated magnetic order, leaves out its orbital and dipolar parts, which can be as large, and isn't given as a value. In our tests on two oxides, with parallel spins, it was 0.9 and 2.9 times the measured one.", "The isomer shift is against Ru metal, from the density at the nucleus by a straight line that is fitted to the measured shifts of 11 sites. Four of those are complex ions, which we calculated in salts of our own choice. We haven't compared this nucleus's calculated couplings with measured ones.", "The gradients are those of the magnetic state, whose order, uneven filling of the orbitals or slight distortion can give a site a gradient or an asymmetry that the structure's symmetry forbids.", "Where the asymmetry is near 1, the signs and Vzz's axis say little.", "The remaining notes are on the crystal's structure and ground state.", "r²SCAN puts the magnetic metals Cr, Fe and Co too low in energy beside many of their compounds, so one that has been made can seem unstable, most of all where that element is among its competing phases.", "r²SCAN can give a metal moments that are too large, or that the real one lacks, and can choose the wrong order."], "caution": "The crystal's structure or ground state is in some doubt; see the notes after the results.", "values": {"sites": {"Ru1": {"isomer_shift_mm_per_s": 0.01, "quadrupole_coupling_mm_per_s": -0.17, "Vzz_1e21_V_per_m2": -2.22, "asymmetry": 0.42, "Vzz_axis": "along b", "contact_hyperfine_field_T": null}, "Ru2": {"isomer_shift_mm_per_s": -0.03, "quadrupole_coupling_mm_per_s": -0.19, "Vzz_1e21_V_per_m2": -2.45, "asymmetry": 0.87, "Vzz_axis": "along b", "contact_hyperfine_field_T": null}}, "mean_isomer_shift_mm_per_s": -0.01}, "structure": {"cell": {"a": 3.54, "b": 3.803, "c": 7.821}, "sites": [["Mn", "2a", 0, 0, 0], ["Fe", "2b", 0, 0.5, 0.2445], ["Ru", "2a", 0, 0, 0.5083], ["Ru", "2b", 0, 0.5, 0.7457]], "relaxed_in": "r²SCAN", "starting_structure": "a calculated one from the Alexandria database"}, "ground_state": {"method": "r²SCAN", "program": "dft", "energy_above_hull_meV_per_atom": 89, "magnetic_order": "antiferromagnetic"}, "notes_on_the_results": {"notes": ["At Ru1 the calculation gives a contact hyperfine field of size 13.7 T.", "At Ru2 the calculation gives a contact hyperfine field of size 20.0 T.", "By Löwdin's projections, Ru1's d orbitals hold 7.39 electrons, and dxy + dx²−y² − (dxz + dyz)/2 − dz² is −0.11, with z along the axis of Vzz; Ru2's d orbitals hold 7.43 electrons, and dxy + dx²−y² − (dxz + dyz)/2 − dz² is −0.02, with z along the axis of Vzz. These counts move charge from anions to cations, so they compare only between sites with like neighbours, and to about 0.03 electron. A positive imbalance makes Vzz more positive, but uneven p orbitals, which aren't counted, often outweigh it.", "The remaining notes are on the crystal's structure and ground state.", "The crystal's relaxation began in space group I-4m2 with 4 atoms in the primitive cell, and didn't keep that symmetry.", "Another structure of this formula, one built by analogy in space group Fm-3m, lies 49 meV per atom below the crystal."]}, "run_times": {"this_property": ["r²SCAN single point with electric field gradients, 2 runs (8 atoms, spin-polarised): 3.6 min (1,716 k-points) and 10 min (3,808 k-points) on 16 vCPUs (Intel Xeon).", "r²SCAN single point (8 atoms, 880 k-points, spin-polarised): 2.1 min on 16 vCPUs (Intel Xeon).", "Together these used 4.3 vCPU-hours."]}}